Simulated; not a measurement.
{"formula": "Tl2CeAcS4", "space_group": "P2/m", "property": "magnetic ground state among collinear orders", "method": {"name": "r²SCAN+rVV10", "program": "dft", "known_error": "On compounds of Ce, Yb and the actinides in our tests, it told rightly whether a magnet has a net moment or is an antiferromagnet in 29 of 41, and gave moments to 30 of 43 that have no magnetic order."}, "notes": ["The moments are spins alone, and a site's is that within a sphere whose radius is about 0.4 of its atom's shortest bond.", "r²SCAN leaves the 4f electron of trivalent Ce at the Fermi level, which can make an insulator a metal. A partly filled 4f shell has several states in r²SCAN, and a calculation can end in one that is up to 0.1 eV per atom above the lowest.", "The ground state leaves out spin–orbit coupling, which may narrow or close its gap.", "The moment on Ce is the spin alone, without the orbital moment, which opposes the spin and is usually larger."], "caution": "Some of these results are doubtful; see the notes after them.", "values": {"magnetic_order": "ferromagnetic", "kind_of_order_is_decided_in_this_method": false, "net_moment_μB_per_formula_unit": 1.0, "magnetisation_T": 0.049, "site_moments_μB": {"Ce": 1.0}, "list_of_orders": [{"order": "spins opposed in all of the Ce–Ce pairs at 4.30 Å, all at 7.46 Å and all at 7.76 Å", "energy_meV_per_magnetic_atom": -1.0}, {"order": "spins opposed in all of the Ce–Ce pairs at 4.30 Å, half at 7.46 Å and none at 7.76 Å", "energy_meV_per_magnetic_atom": -0.5}, {"order": "spins opposed in none of the Ce–Ce pairs at 4.30 Å, all at 7.46 Å and none at 7.76 Å", "energy_meV_per_magnetic_atom": -0.3}, {"order": "spins opposed in half of the Ce–Ce pairs at 4.30 Å, none at 7.46 Å and half at 7.76 Å", "energy_meV_per_magnetic_atom": -0.2}, {"order": "parallel spins", "energy_meV_per_magnetic_atom": 0}]}, "structure": {"cell": {"a": 7.457, "b": 4.305, "c": 7.761, "beta": 108.69}, "sites": [["Tl", "1a", 0, 0, 0], ["Tl", "1e", 0.5, 0.5, 0], ["Ce", "1f", 0, 0.5, 0.5], ["Ac", "1g", 0.5, 0, 0.5], ["S", "2m", 0.2269, 0, 0.7084], ["S", "2n", 0.2524, 0.5, 0.2875]], "relaxed_in": "r²SCAN+rVV10", "starting_structure": "a calculated one from the Alexandria database"}, "ground_state": {"method": "r²SCAN+rVV10", "program": "dft", "energy_above_hull_meV_per_atom": 29}, "notes_on_the_results": {"notes": ["By their coarse meshes of k-points, the list's energies can be several meV off.", "The magnetic order is undecided, since the lowest states are too close to rank with confidence. One of them has opposed spins and no net moment, and the values are for another.", "This is the lowest state found from 13 collinear starts. The list's distances and energies, per Ce, are from rougher runs with fewer k-points, on the structure relaxed from parallel spins. With the full k-points, and relaxed only where that promised a gain, the best other state lies within 0.1 meV per Ce of it. The gap depends on the order: in r²SCAN+rVV10 and on the same k-points, another state, with opposed spins and no net moment, has a gap that is 0.09 eV wider. The list leaves out further states, from −0.2 up.", "Its bands and formation energy have no values with spin–orbit coupling, since the further runs for that didn't find the crystal's gap again, even without the coupling.", "The sizes of their spin moments in μB with the coupling, and in brackets without it, are: Ce 0.99 (0.98), net 0.99 (1.00) per formula unit.", "Beside the open 4f shell of trivalent Ce, the gap in r²SCAN+rVV10 usually opens at the 4f levels, and one of this size was typically a third of HSE06's in our tests."]}}